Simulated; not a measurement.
{"material": "Fd-3m ZnGa₂O₄(100) on P6₃mc MoN(10-10)", "what": "A dielectric film's permittivity, and the inverse capacitance of its ideal interface, calculated in r²SCAN+rVV10", "check_against_measurements": "The interface capacitance from this method failed its check against measurements, so it is only an ideal, abrupt interface's and shouldn't be taken for a real device's. On six measured capacitors it did worse than guessing, being about 60 m²/F too low for two of amorphous Al₂O₃, for which sapphire stood in, and from 7 too low to 9 too high for the others. The permittivities were far better than guessing, but also missed the bars that were set beforehand: the static one through a few crystals with soft modes, and the electronic one narrowly.", "cell": {"method": "Both lattices are from r²SCAN+rVV10 in VASP, and the electrode is strained to fit the film. This is the pair's smallest fit, whose faces needn't be those that would grow. The learned potential PET-MAD, with D3's dispersion, relaxed 120 placings and chose the endings and how the two lie. r²SCAN+rVV10 in our DFT code then relaxed the stack to 0.01 eV/Å, within any symmetry that it nearly had, and with the electrode's last 3 Å held where that potential left it. The DFT runs have no spin. It wasn't searched for unstable modes, and nothing tests whether the two would react.", "film": {"bulk_lattice_lengths_A": [8.322, 8.322, 8.322], "atoms": 77, "thickness_between_outer_atoms_A": 23.3, "plane_at_the_interface_before_relaxing": "1 Ga and 2 O"}, "electrode": {"bulk_lattice_lengths_A": [5.733, 5.733, 5.637], "atoms": 32, "thickness_between_outer_atoms_A": 8.6, "plane_at_the_interface_before_relaxing": "2 N", "strain_in_the_plane": "+4.4% and +2.6%"}, "shortest_distance_across": "1.98 Å, from the electrode's N to the film's Ga"}, "with_frozen_ions": {"method": "r²SCAN+rVV10, with electrons and then holes drawn in by a charged sheet over the film. The ions are frozen.", "program": "our DFT code", "no_value": "The gate changed the filling of the film's own levels by more than our limit, which is 2% of the added carriers, with both electrons and holes. That says nothing of a real stack's leakage, since this functional's gaps are too narrow and the levels may belong to the film's cut faces."}, "bulk_crystal": {"method": "The dielectric response of the film's bulk crystal in r²SCAN+rVV10, along the film's normal, at 0 K and in a fixed cell", "program": "our DFT code", "known_error": "Against measurements, the electronic value was 5% too high on average (41 crystals). The static one was a median of 5% off (43), but up to 60% too high where a mode is soft, and over three times too high in rutile.", "pressure_at_this_lattice_GPa": -1.0, "static_permittivity": 10.5, "electronic_permittivity": 3.87}, "structure": {"about": "As relaxed above. The first 77 atoms are the film's.", "cell_in_the_plane_A": [[5.885, 0.0], [0.0, 5.885]], "symbols": "O O Ga Zn O O Ga Ga O O Zn O O Ga Ga O O Zn O O Ga Ga O O Zn O O Ga Ga O O Zn O O Ga Ga O O Zn O O Ga Ga O O Zn O O Ga Ga O O Zn O O Ga Ga O O Zn O O Ga Ga O O Zn O O Ga Ga O O Zn Ga O O N N Mo Mo Mo Mo N N N N Mo Mo Mo Mo N N N N Mo Mo Mo Mo N N N N Mo Mo Mo Mo N N", "positions_A": "1.16 0.99 38.71; 4.24 5.63 38.74; 2.78 0.53 38.37; 5.74 0.08 37.70; 2.76 4.21 36.58; 2.88 1.63 36.63; 1.37 2.91 36.45; 4.24 3.04 36.39; 5.71 1.70 36.38; -0.11 4.29 36.46; 2.83 5.85 35.47; 4.42 3.01 34.45; 1.21 2.96 34.48; -0.10 4.46 34.44; 5.74 1.51 34.42; 1.22 0.04 34.33; 4.43 5.91 34.33; 2.81 2.98 33.35; -0.13 1.36 32.43; -0.11 4.59 32.43; 4.29 0.02 32.34; 1.35 0.04 32.34; 2.82 4.59 32.23; 2.82 1.36 32.24; -0.12 2.98 31.31; 1.49 0.04 30.35; 4.16 0.03 30.35; 2.82 1.50 30.26; 2.82 4.45 30.26; 4.16 2.98 30.17; 1.48 2.98 30.17; -0.12 0.03 29.23; 2.82 4.31 28.28; 2.82 1.64 28.28; 1.35 2.98 28.19; 4.29 2.98 28.19; -0.12 1.64 28.09; -0.12 4.31 28.09; 2.82 0.04 27.16; 4.43 2.98 26.20; 1.21 2.98 26.20; -0.12 4.45 26.12; -0.12 1.51 26.12; 1.22 0.04 26.02; 4.43 0.04 26.01; 2.82 2.98 25.08; -0.12 1.37 24.12; -0.12 4.59 24.12; 4.29 0.04 24.04; 1.35 0.04 24.05; 2.82 4.59 23.94; 2.82 1.37 23.94; -0.11 2.98 23.01; 1.49 0.04 22.05; 4.15 0.04 22.05; 2.82 1.51 21.97; 2.82 4.45 21.97; 4.16 2.98 21.86; 1.49 2.98 21.85; -0.12 0.04 20.95; 2.83 4.31 19.96; 2.83 1.65 19.96; 1.36 2.98 19.87; 4.29 2.98 19.90; -0.11 1.65 19.80; -0.11 4.31 19.80; 2.92 0.04 18.84; 4.43 2.98 17.87; 1.15 2.98 17.82; 5.72 4.48 17.87; 5.71 1.49 17.87; 1.24 0.04 17.68; 4.52 0.04 17.70; 2.83 3.00 16.69; 1.86 5.94 15.90; 2.90 4.48 15.45; 2.89 1.52 15.46; 3.07 1.52 6.00; 3.16 4.46 6.00; 4.42 0.12 6.69; 4.50 2.93 6.77; 1.81 3.05 6.68; 1.73 5.88 6.77; 0.20 1.50 7.14; 0.15 4.45 7.13; 3.03 2.97 8.27; 3.19 0.03 8.27; 1.60 4.54 8.97; 1.63 1.45 8.94; 4.62 1.59 8.99; 4.61 4.34 8.99; 0.27 2.98 9.78; 0.07 0.04 9.78; 3.06 4.47 10.65; 3.17 1.53 10.65; 4.55 3.09 11.52; 4.57 5.87 11.53; 1.66 0.14 11.48; 1.65 2.92 11.45; 0.18 4.48 12.19; 0.11 1.53 12.19; 3.06 0.06 13.14; 3.21 3.00 13.14; 1.59 1.69 13.70; 1.60 4.32 13.68; 4.64 4.56 13.79; 4.64 1.44 13.77; 0.34 0.07 14.62; 0.15 3.02 14.51"}, "run_times": ["structure search with the learned potential PET-MAD and D3 (109 atoms): 858 s on 16 vCPUs (AMD EPYC).", "r²SCAN+rVV10 relaxation of the stack in our DFT code (109 atoms): 610 s on 16 vCPUs (AMD EPYC).", "r²SCAN+rVV10 gating of the stack with frozen ions in our DFT code, 2 runs (109 atoms): 592 to 641 s each on 16 vCPUs (AMD EPYC).", "r²SCAN+rVV10 dielectric response of the bulk crystal in our DFT code (14 atoms): 44 s on 16 vCPUs (AMD EPYC)."]}